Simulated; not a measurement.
{"formula": "V(CN2)F", "space_group": "Cmcm", "property": "orbital make-up of the electronic states", "method": {"name": "r²SCAN+rVV10, with Löwdin's projections of the states", "program": "our DFT code", "known_error": "In our tests on 61 crystals, our DFT code and VASP agreed within 0.05 eV on a centre and 1 point on a share nine times in ten, but another choice of orbitals often changes a share by 10 to 60% of itself, and typically moves a centre by 0.1 eV, or by 0.3 for an early metal's d and 0.7 for a metal's p."}, "notes": ["Our DFT code projects the states on free atoms' orbitals, made orthogonal by Löwdin's method, and our own script averages over energy, so counts and shares are approximate.", "A shell's centre is the mean energy of the middle 80% of its filled states, over all its element's atoms, and its marks are the means around their 10% and 90% points. Its count includes its share of the bonds, so a formally empty shell has one too.", "What a shell has below the lowest energy that is counted, as in the 2s bands of N, O and F, is left out, so its count can be short.", "Energies are from the valence-band top, and states are counted down to −12 eV. A shell may have gaps between its marks, so its centre is a mean and needn't be a level. Weight in a distant band can pull a mark far out, and the centre too.", "The shares of the highest filled and the lowest empty state are means over any states that are degenerate with them. Those within 0.3 eV can differ, since a flatter band nearby can outweigh that state.", "The rest of the states lies in shells that aren't named, such as most elements' outer s, or in no orbital, as between the atoms. Most metals' empty p shells aren't projected on, so their neighbours' counts and shares take in part of that weight.", "The remaining notes are on the crystal's structure and ground state.", "Without a U, the gap in r²SCAN+rVV10 of a compound with moments on an open d shell can be several times too narrow.", "r²SCAN+rVV10 can choose the wrong magnetic order, or give one to a crystal that really has none."], "structure": {"cell": {"a": 2.829, "b": 9.47, "c": 7.935}, "sites": [["V", "4c", 0, 0.3112, 0.25], ["C", "4a", 0, 0, 0], ["N", "8f", 0, 0.1067, 0.5856], ["F", "4c", 0, 0.6612, 0.25]], "relaxed_in": "r²SCAN+rVV10", "starting_structure": "a calculated one from the Alexandria database"}, "values": {"filled_shells": {"V 3d": {"electrons_per_atom": 3.2, "centre_eV": -2.6, "lower_mark_eV": -7.4, "upper_mark_eV": -0.3}, "C 2p": {"electrons_per_atom": 1.8, "centre_eV": -6.15, "lower_mark_eV": -7.7, "upper_mark_eV": -4.2}, "N 2p": {"electrons_per_atom": 3.9, "centre_eV": -5.1, "lower_mark_eV": -8.4, "upper_mark_eV": -1.8}, "F 2p": {"electrons_per_atom": 5.6, "centre_eV": -5.7, "lower_mark_eV": -7.2, "upper_mark_eV": -4.5}}, "shares_within_0.3_eV_of_the_valence_band_top_percent": {"V 3d": 73, "N 2p": 15, "F 2p": 5, "C 2p": 4, "the rest": 3}, "shares_within_0.3_eV_of_the_conduction_band_bottom_percent": {"V 3d": 80, "C 2p": 9, "N 2p": 8, "F 2p": 2, "the rest": 2}, "shares_of_the_highest_filled_state_percent": {"V 3d": 70, "N 2p": 20, "F 2p": 4, "C 2p": 2, "the rest": 3}, "shares_of_the_lowest_empty_state_percent": {"V 3d": 83, "C 2p": 11, "N 2p": 4, "F 2p": 1, "the rest": 1}}, "ground_state": {"method": "r²SCAN+rVV10", "program": "our DFT code", "energy_above_hull_meV_per_atom": 245, "magnetic_order": "antiferromagnetic"}, "run_times": {"this_property": ["Our DFT code, r²SCAN+rVV10 single point with density of states (20 atoms, 144 k-points, 840-point k-mesh for the density of states, spin-polarised): 46 s on 16 vCPUs (AMD EPYC)."]}}